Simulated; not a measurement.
{"film": "amorphous In–Ga oxide (In:Ga = 3:1)", "defect": "one or two trapped holes", "method": "Plane-wave PAW DFT in our DFT code, at the one k-point (¼, ¼, ¼) and at the film's own fixed lattice. r²SCAN found the structures, with the middle of a smooth cutoff at 330 eV in the searches and then at 540 eV. HSE06, DD-PBE0 and HISS are single points at those structures, at 510 eV. DD-PBE0 has 1/ε∞ = 0.255 of exact exchange, by the film's calculated ε∞, and HISS is a double range-separated hybrid. An even number of electrons was relaxed without spin, and then tested for a lower magnetic state in r²SCAN, but not in the hybrids. \"HSE06, relaxed\" is no single point, but has each structure converged again in HSE06. At each charge DFT relaxed starting structures about the site. Where a first round of those gave a form of the wanted sort, with an even number of electrons, a learned potential proposed more. The lowest form of that sort was taken, which needn't be the lowest in the cell. Where hops were searched, it then settled, step by step, into any lower minimum that it reaches with its charge kept, either over less than 0.2 eV or, if that minimum is no hop away, by a way no higher than its lowest hop. The film wasn't annealed about it. No atom comes or goes, and charge 0 is the perfect film. At +2 two O are bonded, as a peroxide. The first starts lay within about 3.5 Å of the chosen O, and were followed wherever they relaxed to. At +1 one hole is trapped, within 4.2 Å of the chosen O, and may lie on other atoms. A single hole counts as trapped if two atoms have at least 0.45 of its spin in r²SCAN, by Hirshfeld's moments. r²SCAN tends to spread a hole, and to distort the film too little about it. It may find none where a hybrid would, and the hybrids' single points may bind one too weakly. That, or a missed form, would make the correlation energy U too low. So a hole was also relaxed in HSE06 directly, with the metals pushed back from one O near the defect, and the spin set there. It began from r²SCAN's lowest minimum, or from the form with no hole, and r²SCAN's starts may include its result. In \"HSE06, relaxed\", levels and comparisons between sites take the lower of the two forms, unless that hole went over 4.2 Å away. Where it's over 0.1 eV the lower, those comparisons leave out the other methods' values that involve this charge, as a film's means always do. They leave out those values in every method where HSE06's hole didn't stay at the defect, and r²SCAN's lies over 0.2 eV above one that spread or went elsewhere. A formation energy has the Fermi level at the same method's conduction edge and has Kumagai and Oba's correction for a charge's images. A level (q/q′) is the Fermi level at which those charges' lowest forms tie. Unless they say otherwise, levels are counted from the same method's conduction edge in the perfect cell, with its atoms at rest, so a positive one is in the band. The valence edge is that cell's highest filled level, and a level under it means that the holes would rather be in the band. Two charges' forms may lie at different places, and what is calculated from both then includes the energy of that move. A site that has no such form, as one that traps nothing, has no value. Two sites that lead to one form count once. Each quantity is over the sites that have it in all the methods shown, if there are at least four, and a method that lacks over a fifth of its sites isn't shown. Any groups are by the metals about the defect's anion, or for a level or a filling about the O that was taken out.", "film's_making": "The film is modelled by 8 cubic, periodic and stoichiometric cells of 180 atoms, with no surface and no hydrogen of their own. A learned potential cooled each from a melt, at 10 K/ps from 1,900 to 700 K, at no pressure. r²SCAN relaxed the cells to zero pressure, though a cube keeps a shear stress of about 1 GPa, and aged them: it put a vacancy (neutral, and +2) or a proton at each O, or a hydride beside each metal atom, relaxed, undid that and relaxed again, and kept any form that was over 0.04 eV lower with no O–O or metal–metal bond. A wider search can still find lower ones. A sputtered or ALD film isn't made so, and its structure may differ.", "known_errors": {"levels": "At 30 sites of ten such defects in three compositions, r²SCAN's search was repeated with up to twice the starts and other random shakes. Of their 55 forms, 51 kept their energy within 0.05 eV. The other four differed by 0.3 to 0.5 eV (20 to 35% of r²SCAN's mean gap), two each way, so a search can miss a lower form. In cells four times as large, relaxed again in r²SCAN at the lower cutoff and with no new search, 55 formation energies moved by 0.13 eV, and 39 levels by 0.12 (root mean squares; both about 9% of that gap). Those of charged added O, of two holes and of two trapped electrons moved by up to 0.5. One lone hole spread further there. At the same structures, 16 r²SCAN levels differed in VASP by 0.04 eV, and 47 formation energies by 0.08 (root mean squares; 3 and 6% of that gap). From each method's conduction edge, 27 two-electron levels of added O, and of N, F or Cl in an O's place, lay on average 0.60 eV higher in r²SCAN than in the RPA with G₀W₀'s edge, and 0.42 higher in HSE06 (20 and 14% of G₀W₀'s gap). DD-PBE0's and HISS's differed from the RPA's by 2 and 4% of it (root mean squares)."}, "lab_check": {"levels": "No energy or level of this defect in an amorphous film was compared with a measurement, so those and their trends with composition are unchecked. We found no sound measured energy of a peroxide of In, Ga or Zn. In crystals, the enthalpies of making Li₂O₂, SrO₂ and BaO₂ from their metals' oxides and O₂ were compared with measured ones, at 298 K and with r²SCAN's harmonic modes. HSE06's were too high by 0.29 eV for each added O (a root mean square; 49% of their size), which misses our bar of 0.2 eV, DD-PBE0's by 49%, HISS's by 41% and r²SCAN's by 27%. HSE06's changes between metals were off by 17% of the measured changes, within our bar of 50%. In crystalline β-Ga₂O₃ a spin resonance is put down to a hole that traps itself on one O, though that is disputed. r²SCAN's search found none there, which is a miss. HSE06's direct relaxation was added after that, and so doesn't count, but traps one, with its level 0.14 eV (3% of the gap) over the valence edge. HSE06's gap of amorphous InGaZnO₄ is 21% under measured ones, and DD-PBE0's and HISS's are 8 to 9% over."}, "density_g/cm³": 6.51, "sites": "8 in 8 cells, each an O that was chosen for having the largest share of its cell's highest filled level in r²SCAN", "of_which_are_in_a_lower_form_of_their_cell,_to_which_the_defect_led,_and_needn't_be_typical": 1, "mean_gap_eV": {"r²SCAN": 1.29, "HSE06": 2.27, "DD-PBE0": 3.01, "HISS": 3.21, "HSE06, relaxed": 2.33}, "sites_with_a_form_from_r²SCAN's_search,_by_charge": {"+2": 8, "+1": 8}, "the level (+2/0) from the conduction edge, in eV": {"sites": 8, "mean": {"r²SCAN": -1.07, "HSE06": -1.16, "DD-PBE0": -1.49, "HISS": -1.59, "HSE06, relaxed": -1.19}, "standard_deviation": {"r²SCAN": 0.13, "HSE06": 0.13, "DD-PBE0": 0.12, "HISS": 0.13, "HSE06, relaxed": 0.12}, "least": {"r²SCAN": -1.25, "HSE06": -1.36, "DD-PBE0": -1.69, "HISS": -1.84, "HSE06, relaxed": -1.37}, "most": {"r²SCAN": -0.86, "HSE06": -0.97, "DD-PBE0": -1.3, "HISS": -1.44, "HSE06, relaxed": -1.04}}, "the level (+2/+1) from the conduction edge, in eV": {"sites": 8, "mean": {"HSE06, relaxed": -0.75}, "standard_deviation": {"HSE06, relaxed": 0.27}, "least": {"HSE06, relaxed": -0.99}, "most": {"HSE06, relaxed": -0.18}}, "the level (+1/0) from the conduction edge, in eV": {"sites": 8, "mean": {"HSE06, relaxed": -1.64}, "standard_deviation": {"HSE06, relaxed": 0.16}, "least": {"HSE06, relaxed": -1.95}, "most": {"HSE06, relaxed": -1.48}}, "the level (+2/0) over the valence edge, in eV": {"sites": 8, "mean": {"r²SCAN": 0.23, "HSE06": 1.11, "DD-PBE0": 1.52, "HISS": 1.62, "HSE06, relaxed": 1.13}, "standard_deviation": {"r²SCAN": 0.11, "HSE06": 0.1, "DD-PBE0": 0.1, "HISS": 0.11, "HSE06, relaxed": 0.11}, "least": {"r²SCAN": 0.06, "HSE06": 0.97, "DD-PBE0": 1.39, "HISS": 1.45, "HSE06, relaxed": 1.0}, "most": {"r²SCAN": 0.45, "HSE06": 1.31, "DD-PBE0": 1.72, "HISS": 1.78, "HSE06, relaxed": 1.35}}, "the level (+2/+1) over the valence edge, in eV": {"sites": 8, "mean": {"HSE06, relaxed": 1.58}, "standard_deviation": {"HSE06, relaxed": 0.24}, "least": {"HSE06, relaxed": 1.34}, "most": {"HSE06, relaxed": 2.05}}, "the level (+1/0) over the valence edge, in eV": {"sites": 8, "mean": {"HSE06, relaxed": 0.69}, "standard_deviation": {"HSE06, relaxed": 0.19}, "least": {"HSE06, relaxed": 0.28}, "most": {"HSE06, relaxed": 0.9}}, "the correlation energy U, which is the second electron's level less the first's, in eV": {"sites": 8, "mean": {"HSE06, relaxed": -0.89}, "standard_deviation": {"HSE06, relaxed": 0.37}, "least": {"HSE06, relaxed": -1.77}, "most": {"HSE06, relaxed": -0.65}}, "the formation energy at charge +2, in eV": {"sites": 8, "mean": {"r²SCAN": 2.13, "HSE06": 2.32, "DD-PBE0": 2.97, "HISS": 3.19, "HSE06, relaxed": 2.38}, "standard_deviation": {"r²SCAN": 0.25, "HSE06": 0.25, "DD-PBE0": 0.25, "HISS": 0.27, "HSE06, relaxed": 0.23}, "least": {"r²SCAN": 1.72, "HSE06": 1.93, "DD-PBE0": 2.59, "HISS": 2.87, "HSE06, relaxed": 2.07}, "most": {"r²SCAN": 2.49, "HSE06": 2.73, "DD-PBE0": 3.38, "HISS": 3.68, "HSE06, relaxed": 2.75}}, "the formation energy at charge +1, in eV": {"sites": 8, "mean": {"HSE06, relaxed": 1.64}, "standard_deviation": {"HSE06, relaxed": 0.16}, "least": {"HSE06, relaxed": 1.48}, "most": {"HSE06, relaxed": 1.95}}}